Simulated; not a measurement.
{"formula": "Zn2SnO4", "space_group": "Imma", "property": "point defect", "of": {"defect": "Al on Zn's site", "site": ["Zn", "4c", 0.25, 0.25, 0.25]}, "method": {"name": "r²SCAN supercell at one k-point, searched from several starting structures in PBEsol, relaxed in VASP, given its energies by single points in our DFT code, corrected for its size, and set against HSE06's band edges", "program": "VASP 6.6.1 for the supercells' structures, with our DFT code for their energies, our DFT code for the band edges and the permittivity, and pydefect 0.10.1 for the correction", "known_error": "Twenty donors' levels were 0.15 eV from measured ones on average, but the seven deeper than 0.1 eV were 0.4 off and the worst 1.4; formation energies were 0.5 eV off for Schottky and Frenkel pairs, nearly all in halides, and a like calculation of neutral oxygen vacancies was 0.8 eV off. All those tests but the oxygen vacancies' had VASP's energies for the supercells, and not our DFT code's. The cells weren't relaxed again in our DFT code, which would usually change the energies only slightly."}, "notes": ["Charges from +1 to −1 were calculated, in a supercell of 84 atoms whose images lie 10.5 Å apart. There, at one mean-value k-point, away from Γ, VASP relaxed nine defect structures with PBEsol, and then, with r²SCAN, the best at each charge that the defect held. A relaxation stops, often at its first step in the second functional, once it is predicted to gain under 4 meV more in the first or 8 meV in the second, and that gain is counted. One that runs out of steps may have up to 50 meV left. The size correction (after Kumagai and Oba) uses a static permittivity of 10.7 to 11.2 by axis. Of two sites it is on the one that is lowest at a charge of +1, by 0.67 eV in PBEsol. Its other charges were started only there, and on another site its levels may differ.", "The remaining notes are on the crystal's structure and ground state.", "The gap of an oxide of Zn, Cd, In or tetravalent Sn in r²SCAN is often half the real one."], "caution": "Some of these results are doubtful; see the notes after them.", "values": {"host_band_gap_eV": 2.82, "stable_charges": [1, 0], "further_charges_may_be_stable": true, "transition_levels": [{"charges": "+1/0", "above_valence_band_eV": 2.79, "below_conduction_band_eV": 0.03, "kind": "shallow donor"}], "formation_energy_with_fermi_level_at_valence_band_top_eV": {"+1": -2.24, "0": 0.55}, "formation_energy_with_fermi_level_in_mid_gap_eV": -0.83, "growth_for_these_energies": {"favours_the_defect": "most", "chemical_potentials_from_elements_at_0_K_eV": {"Al": -4.3, "Zn": -0.47}, "in_equilibrium_with": ["the phases into which the crystal would decompose, in its place", "elemental Sn", "solid SnO₂ from the Materials Project", "solid ZnAl₂O₄ from the Materials Project"]}}, "structure": {"cell": {"a": 5.996, "b": 6.236, "c": 8.672}, "sites": [["Zn", "4c", 0.25, 0.25, 0.25], ["Zn", "4e", 0, 0.25, 0.641], ["Sn", "4a", 0, 0, 0], ["O", "8h", 0, 0.0168, 0.2348], ["O", "8i", 0.2332, 0.25, 0.0008]], "relaxed_in": "r²SCAN", "starting_structure": "a calculated one from the Materials Project"}, "ground_state": {"method": "r²SCAN", "program": "our DFT code", "energy_above_hull_meV_per_atom": 19, "magnetic_order": "none"}, "notes_on_the_results": {"notes": ["Aligned by the mean electrostatic potential, HSE06's valence-band top lies 0.95 eV below r²SCAN's, and its conduction-band bottom 0.29 eV above r²SCAN's, whose gap is 1.58 eV with the supercell's settings. These values leave out spin–orbit coupling, which hardly changes the ground state's gap. Unless it is said below, a deep level stays put while those edges move, so its depth changes by that edge's shift.", "The formation energies and levels are from single points in our DFT code with r²SCAN, at the same k-point, on the structures that VASP relaxed: the perfect cell's and the defect's at a charge of +1. The elements' energies are our DFT code's too, as the chemical potentials are. The structures, the spins, the orbitals that decide which states count and the band masses are VASP's. So are r²SCAN's own gap and band edges above.", "The level (+1/0) is shallow: no deeper state of its electron was found by a search that began in PBEsol, and a hydrogen-like model with a calculated band mass of 0.25 free-electron masses binds it by roughly 0.029 eV.", "At a charge of +1, it has 6 O at 1.93 to 1.99 Å, where Zn had 6 O at 2.09 to 2.16 Å.", "These energies put the crystal 19 meV per atom above its competing phases of other formulas, which is within the functional's error, so it is taken as level with them, which narrows the chemical potentials' range or fixes them.", "At a charge of −1 the extra electrons spread widely from each of the search's usual starting structures that settled in PBEsol, whose conduction band lies too low. So four distorted starting structures were relaxed again at a k-point where that band lies 0.92 eV higher. None gave a settled structure with those electrons localised in the gap. A DX centre isn't ruled out.", "O₂ is taken as no richer than at 1000 K and 1 bar, and all else is at 0 K. With the Fermi level less than 2.24 eV above the valence-band top its energy is below zero, so it would form until it had pushed the Fermi level back.", "Only the nearest neighbours are listed, so longer bonds may be left out. HSE06 often makes so wide a gap too narrow, by a few tenths of an eV or, in the widest, by over 2 eV, so levels may lie further from one edge or both than is given, and one just inside the true gap may be missed. The edges' error also passes into the formation energies of charged states, and of those with a shallow or localised carrier.", "The remaining notes are on the crystal's structure and ground state.", "Learned potentials relaxed some other structures of this formula and put them higher, and DFT didn't calculate them, so one may still be lower."]}, "run_times": {"this_property": ["Our DFT code, r²SCAN single point, 3 runs: from 7 s (14 atoms, 4×4×4 k-mesh) to 27 s (84 atoms, 1 k-point, charged cell) on 4 vCPUs, summing to 59 s.", "Our DFT code, HSE06 single point (14 atoms, 4×4×4 k-mesh): 36 s on 16 vCPUs (AMD EPYC).", "Our DFT code, r²SCAN single point with band energies (14 atoms, 5×5×5 k-mesh, bands at 4 k-points): 9 s on 4 vCPUs (AMD EPYC).", "Our DFT code, r²SCAN DFPT Γ-point phonons, permittivity and Born charges with their ground state (14 atoms, 5×5×5 k-mesh, further k-points of its own for the field's response): 59 s on 16 vCPUs (AMD EPYC).", "pydefect, finite-size charge corrections, 9 runs: 2 to 3 s each on 4 vCPUs (AMD EPYC), summing to 20 s.", "Its runs, timed or not, include those on the perfect crystal, and any on an element, but not those behind its hull of competing phases."]}}